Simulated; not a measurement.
{"formula": "PtCu2Au2", "space_group": "Cmmm", "property": "Mössbauer parameters", "of": {"nucleus": "197Au"}, "method": {"name": "r²SCAN", "program": "dft", "known_error": "Those of linear gold(I) were 11 to 38% too small, and those of square-planar gold(III) up to 1.9 mm/s off, most of all where the measured one is near zero."}, "notes": ["Spin–orbit coupling is left out, which can move the gradients at and beside Pt and Au. In our tests it moved some heavy elements' by next to nothing, and Bi's in Bi₂Se₃ by over half."], "caution": "The crystal's structure or ground state is in some doubt; see the notes after the results.", "structure": {"cell": {"a": 2.805, "b": 19.158, "c": 2.791}, "sites": [["Pt", "2a", 0, 0, 0], ["Cu", "4j", 0, 0.4101, 0.5], ["Au", "4i", 0, 0.1851, 0]], "relaxed_in": "r²SCAN", "starting_structure": "a calculated one from the Alexandria database"}, "values": {"sites": {"Au": {"isomer_shift_mm_per_s": null, "quadrupole_splitting_mm_per_s": -0.49, "Vzz_1e21_V_per_m2": -4.28, "asymmetry": 0.68, "Vzz_axis": "along a (towards a neighbouring Au)"}}}, "ground_state": {"method": "r²SCAN", "program": "dft", "energy_above_hull_meV_per_atom": 16, "magnetic_order": "none"}, "notes_on_the_results": {"notes": ["The parameters are for atoms at rest. Velocities are for the γ ray of 77.3 keV. The splitting has the sign of eQVzz, for the ground level's tabulated quadrupole moment Q of +547 mb (Stone, IAEA, INDC(NDS)-0833, 2021).", "At Au the isomer shift comes out as +0.99 mm/s.", "By Löwdin's projections in the DFT code, Au's d orbitals hold 9.76 electrons, and dxy + dx²−y² − (dxz + dyz)/2 − dz² is +0.01, with z along the axis of Vzz. These counts move charge from anions to cations, so they compare only between sites with like neighbours, and to about 0.03 electron. A positive imbalance makes Vzz more positive, but uneven p orbitals, which aren't counted, often outweigh it.", "The isomer shift is against a source in Pt, from the density at the nucleus by a straight line that is fitted to the measured shifts of 12 sites. It misses those by nearly a fifth of their range, so the shift isn't given as a value.", "The remaining notes are on the crystal's structure and ground state.", "Another structure of this formula, one from our own calculations in space group I4/mmm, lies 16 meV per atom below the crystal."]}, "run_times": {"this_property": ["r²SCAN single point with electric field gradients (5 atoms, 5,040 k-points): 48 s on 4 vCPUs (Intel Xeon).", "r²SCAN single point with electric field gradients on a coarser k-mesh as a check (5 atoms, 2,736 k-points): 47 s on 4 vCPUs (Intel Xeon).", "r²SCAN single point (5 atoms, 1,134 k-points): 28 s on 4 vCPUs (AMD EPYC).", "Together these used 8.2 vCPU-minutes."]}}